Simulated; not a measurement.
{"formula": "KMnAs", "space_group": "P4/nmm", "property": "lattice thermal conductivity", "of": {"temperature_K": 600}, "method": {"name": "the phonons' Boltzmann equation with three-phonon, four-phonon and isotope scattering but none by spins, and wave-like tunnelling between branches, on forces from r²SCAN+rVV10", "program": "The DFT code, phono3py 4.13 and FourPhonon 1.3, with our own scripts for the force constants", "known_error": "In our tests near 300 K, some in PBEsol, crystals that were too anharmonic for this method or had imaginary modes came out at 0.3 to 4 times the measured value."}, "notes": ["The crystal is taken as perfectly ordered, and any mixing of its elements on one kind of site, as in a solid solution, would usually lower the conductivity, and greatly if their masses differ widely.", "The forces are those of the antiferromagnetic state that was calculated, at 0 K. Heat that the spins carry is left out, and so is their scattering of phonons. That scattering would lower the lattice's part, above all where the spins are disordered. In our test at 300 K, MnF₂, MnO and MnTe, and NiO and Fe₂O₃ with a U, came out at 0.7 to 1.4 times their measured conductivities, but Cr₂O₃ at 3.4 times.", "Wavevectors q are in the reciprocal axes of the conventional cell.", "The remaining notes are on the crystal's structure and ground state.", "Without a U, the gap in r²SCAN+rVV10 of a compound with moments on an open d shell can be several times too narrow.", "r²SCAN+rVV10 can choose the wrong magnetic order, or give one to a crystal that really has none."], "caution": "Some of these results are doubtful; see the notes after them.", "values": {"conductivity_W_per_m_K": null}, "structure": {"origin_choice": 2, "cell": {"a": 4.328, "c": 7.751}, "sites": [["K", "2c", 0.25, 0.25, 0.3547], ["Mn", "2a", 0.75, 0.25, 0], ["As", "2c", 0.25, 0.25, 0.8152]], "relaxed_in": "r²SCAN+rVV10", "starting_structure": "a calculated one from the Materials Project"}, "ground_state": {"method": "r²SCAN+rVV10", "program": "dft", "energy_above_hull_meV_per_atom": 0, "magnetic_order": "antiferromagnetic"}, "notes_on_the_results": {"notes": ["The conductivity isn't settled, since in displacements as large as thermal motion's at 600 K the cubic forces are 30.8% of the harmonic ones, and we trust force constants of the lattice at rest only up to 30%. Its phonons' widths are on average 2.1% of their frequencies. The fitted force constants give no imaginary phonon.", "The solution itself came to 2.60 W/(m K), as a mean over directions. That and the figures below may be far off, and count as no values. In our tests, crystals that were too anharmonic mostly came out at 0.4 to 0.9 times their measured conductivities, but CuI at 4 times. The force constants were fitted to the forces in 54 randomly displaced supercells, with Born charges found by perturbation theory with PBEsol+U, on the crystal as relaxed in that, with a U of 3.9 eV on Mn.", "By direction, the solution came to 3.38 W/(m K) in the plane of a and b, and 1.05 along c.", "The heat capacity is 1.69 MJ/(m³ K). In displacements as large as classical thermal motion's, the cubic forces are 31% of the harmonic ones. The strongest bonds set that figure, which says little of a loosely held atom. Over all the modes, most of which carry little heat, the phonons' widths are on average 2.1% of their frequencies. Four-phonon collisions make 15% of the scattering of those that carry the heat.", "Half of the heat is carried by phonons below 60 cm⁻¹, and nine tenths below 137, in a spectrum that reaches 237. Half is carried by free paths of over 12 nm, in modes that hold 2.9% of the heat capacity. Half is carried by phonons that are faster than 2.2 km/s, and half by those that live longer than 4.9 ps. These medians follow whichever modes still carry the heat, so more scattering can raise them. Those figures are of the mean over directions. In the worst one, half of the heat is carried by modes that hold 0.63% of the heat capacity, and the carriers' velocities have a median component that way of 1.0 km/s, and their lifetimes a median of 6.4 ps. In the best, those are 1.9%, 1.7 km/s and 4.8 ps.", "By frequency, in steps of 20 cm⁻¹ from zero, the shares of the heat are 9, 21, 20, 18, 11, 6, 6 and 5%, with 4% above 160. By branch, counted from the lowest at each wavevector, the first 6 carry 27, 26, 26, 2, 2 and 2%, and the other 12 together 15%.", "These are the 8 modes with the largest shares of the heat on this mesh of 2,025 wavevectors, each with its number of equivalent wavevectors, its frequency, speed and lifetime, and their joint share: branch 3 at q = (1/15, 0, 0), ×4, 23 cm⁻¹, 4.5 km/s, 32 ps, 2.8%; branch 3 at q = (1/15, 0, 1/9), ×8, 27 cm⁻¹, 4.0 km/s, 23 ps, 2.6%; branch 1 at q = (1/15, 0, 0), ×4, 10 cm⁻¹, 2.0 km/s, 96 ps, 1.7%; branch 2 at q = (1/15, 1/15, 1/9), ×8, 24 cm⁻¹, 2.9 km/s, 26 ps, 1.4%; branch 3 at q = (2/15, 1/15, 1/9), ×16, 51 cm⁻¹, 3.9 km/s, 8.8 ps, 1.4%; branch 1 at q = (1/15, 0, 1/9), ×8, 16 cm⁻¹, 2.3 km/s, 33 ps, 1.2%; branch 2 at q = (1/15, 0, 1/9), ×8, 17 cm⁻¹, 2.6 km/s, 24 ps, 1.1%; branch 3 at q = (2/15, 0, 1/9), ×8, 47 cm⁻¹, 4.0 km/s, 13 ps, 1.1%. The modes nearest Γ also stand for the longer waves that the mesh misses, so their shares, and those of the lowest frequencies, depend on the mesh.", "It would be 23% higher without four-phonon scattering, the same with one isotope of each element, and 2% lower by relaxation times, which treat every collision as resisting the flow. Tunnelling between modes gives 4% of it, or 0.10 W/(m K), which is left out of the shares of the heat above. Our own correction for the longest sound waves, which phono3py's mesh samples poorly, gives 7% of the conductivity. In grains of 100 nm, whose walls scatter every phonon, it is 2.12 W/(m K), or 82% as much. That includes 0.10 W/(m K) of tunnelling, which was calculated again with the walls' scattering added to the modes' widths. Of the heat in those grains, tunnelling aside, half is carried below 69 cm⁻¹ and nine tenths below 141, and the lowest three branches carry 75%. With tunnelling, the conductivity within such a grain is 2.78 W/(m K) along a, 2.78 along b and 0.80 along c. Tunnelling isn't calculated again for the mean values without four-phonon scattering and with one isotope of each element, but is held at 0.10 W/(m K).", "By the fitted force constants, the lowest optical mode at Γ is 102 cm⁻¹, moving the atoms mostly perpendicular to c, with 47% of its kinetic energy on As, 41% on K and 12% on Mn; and the lowest mode of the waves that double the cell, at Z, is 28 cm⁻¹, moving the atoms mostly perpendicular to c, with 48% of its kinetic energy on As, 36% on Mn and 16% on K. Under 40 cm⁻¹ the fit can be off by tens of cm⁻¹, and can hide a weak instability. A mode can be low because its atoms are heavy, so these shares needn't show which atom is held most loosely.", "A separate calculation of its harmonic spectrum, by frozen waves, found no imaginary mode at its own wavevectors."]}, "run_times": {"this_property": ["Drawing of randomly displaced supercells: 2 s on 4 vCPUs (AMD EPYC).", "r²SCAN+rVV10 single point, 58 runs (spin-polarised): from 13 s (48 atoms, 4 k-points) to 96 s (60 atoms, 18 k-points) on 16 vCPUs, summing to 27 min.", "PBEsol+U single point, 2 runs (12 atoms, spin-polarised): 8 s (32 k-points) and 19 s (144 k-points) on 4 vCPUs (AMD EPYC).", "PBEsol+U relaxation (12 atoms, 32 k-points, spin-polarised, 5 steps): 15 s on 4 vCPUs (AMD EPYC).", "PBEsol+U single point with band energies (12 atoms, 144 k-points, bands at 42 k-points, spin-polarised): 11 s on 16 vCPUs (AMD EPYC).", "PBEsol+U single point with band energies (12 atoms, 144 k-points, bands at 3 k-points, spin-polarised): 18 s on 4 vCPUs (AMD EPYC).", "PBEsol+U DFPT permittivity and Born charges with their ground state (12 atoms, 72 k-points, 1,536-point k-mesh for the field's response in a reduced basis, spin-polarised): 4.9 min on 16 vCPUs (AMD EPYC).", "phono3py and FourPhonon, phonon Boltzmann transport with three-phonon scattering and randomly sampled four-phonon processes, after a fit of force constants to given forces (6 atoms, 2,025 three-phonon q-points): 3.7 min on 16 vCPUs (AMD EPYC).", "Together these used 9.7 vCPU-hours."]}}